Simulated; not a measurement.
{"formula": "YFe4B2", "space_group": "Cmmm", "property": "Bader charges", "method": {"name": "r²SCAN, with Bader's analysis of the density", "program": "our DFT code", "known_error": "In our tests on over 100 crystals, our DFT code's and VASP's mean charges of an element differed by 0.01 e in the median, and by about 0.3 e at most, in perchlorates, where our DFT code's match a calculation with all the electrons."}, "notes": ["A Bader charge is not an oxidation state: in a salt it's usually smaller, and in an alloy it also counts how the atoms share the space.", "Our own script averages the atoms' charges, and gives any maximum of the density on a bond between two like atoms of a non-metal or metalloid to those atoms.", "Electrons between the atoms, as in an electride, count as an atom's unless the density has a maximum there.", "The remaining notes are on the crystal's structure and ground state.", "r²SCAN puts the magnetic metals Cr, Fe and Co too low in energy beside many of their compounds, so one that has been made can seem unstable, most of all where that element is among its competing phases.", "r²SCAN can give a metal moments that are too large, or that the real one lacks, and can choose the wrong order."], "structure": {"cell": {"a": 3.456, "b": 13.801, "c": 3.456}, "sites": [["Y", "2a", 0, 0, 0], ["Fe", "4i", 0, 0.3231, 0], ["Fe", "4j", 0, 0.1772, 0.5], ["B", "4j", 0, 0.4151, 0.5]], "relaxed_in": "r²SCAN", "starting_structure": "a calculated one from the Alexandria database"}, "values": {"mean_charges_e": {"Y": 1.7, "Fe": 0.07, "B": -0.99}, "mean_basin_volumes_Å3": {"Y": 13.0, "Fe": 11.6, "B": 11.6}}, "ground_state": {"method": "r²SCAN", "program": "our DFT code", "energy_above_hull_meV_per_atom": 111, "magnetic_order": "ferromagnetic"}, "run_times": {"this_property": ["Our DFT code, r²SCAN single point with Bader charges (7 atoms, 1,188 k-points, spin-polarised): 24 s on 16 vCPUs (AMD EPYC)."]}}